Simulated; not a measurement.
{"formula": "RbTlMoS4", "space_group": "Cmcm", "property": "refractive index and optical absorption", "method": {"name": "r²SCAN+rVV10 by independent particles, moved to HSE06's gap, without excitons, local fields, phonons or spin–orbit coupling", "program": "dft", "known_error": "In our tests on 54 crystals with direct gaps over 1.2 eV, it missed the refractive index measured below the gap by 3% on average, while Abbe numbers were about a quarter too high, and absorption near the edge was often only half the measured."}, "notes": ["If p, d or f levels of Tl form a band edge, spin–orbit coupling mixes them, which can brighten a weak or forbidden transition, though not one that parity forbids, and can shrink the spread between polarisations.", "The onsets share the error of HSE06's gap. In our tests on 150 semiconductors to which it gave 1 to 4 eV, HSE06 missed the measured gap by 0.3 eV on average, and was up to about 1 eV too narrow in ionic ones.", "The remaining notes are on the crystal's structure and ground state.", "Without spin–orbit coupling, a narrow gap in r²SCAN+rVV10 of a compound of Sb, Te, Hg or Tl can be too wide as well as too narrow."], "values": {"refractive_index_at_long_wavelengths": 2.59, "electronic_permittivity": 6.72, "refractive_index_at_589_nm": 3.0, "refractive_index_at_589_nm_by_polarisation": {"along a": 2.95, "along b": 2.87, "along c": 3.19}, "birefringence_at_long_wavelengths": 0.051, "birefringence_at_589_nm": 0.321, "abbe_number": null, "onset_of_direct_absorption_at_1_per_μm_eV": 1.66, "onset_above_band_gap_eV": 0.34, "onset_of_direct_absorption_at_10_per_μm_eV": 1.89, "direct_absorption_at_589_nm_per_μm": 12, "efficiency_of_an_ideal_solar_cell_0.5_μm_thick_by_direct_absorption_percent": 24.6}, "structure": {"cell": {"a": 7.069, "b": 11.903, "c": 10.226}, "sites": [["Rb", "4c", 0, 0.2929, 0.25], ["Tl", "4a", 0, 0, 0], ["Mo", "4c", 0, 0.639, 0.25], ["S", "8f", 0, 0.2551, 0.5763], ["S", "8g", 0.2526, 0.5314, 0.25]], "relaxed_in": "r²SCAN+rVV10", "starting_structure": "a calculated one from the Alexandria database"}, "ground_state": {"method": "r²SCAN+rVV10", "program": "dft", "energy_above_hull_meV_per_atom": 84, "magnetic_order": "none"}, "notes_on_the_results": {"notes": ["Every transition is moved up by 0.43 eV, which makes the least direct gap 1.44 eV, as in HSE06. The band gap in HSE06 is 1.31 eV, and without phonons nothing is absorbed between the two.", "The transition across r²SCAN+rVV10's least direct gap, at Γ, is weak: its Kane energy 2|p|²/m is 0.25 eV, as a mean over polarisations (0.00 along a, 0.00 along b and 0.76 along c). The first transition at that point whose mean Kane energy is 1 eV or more lies 0.82 eV higher.", "Some polarisation reaches 1 per μm at 1.46 eV, and at 1.83 eV all of them do, a spread of 0.38 eV. By axis, it is first reached at 1.75 eV along a, 1.83 eV along b and 1.46 eV along c.", "Up to 8 eV, the mean ε₂, smoothed by 0.1 eV, has peaks of 6.7 at 2.6 eV, 6.4 at 4.1 eV, 6.1 at 5.3 eV and 6.4 at 6.0 eV.", "Light of 589 nm lies above the direct gap, so the index there is the real part of a complex one, which we haven't tested and which can change fast with the wavelength. The mean index doesn't rise from 656 nm to 486, where it is 3.33 and 3.20, so it has no Abbe number.", "Sunlight (AM1.5G) offers 35.6 mA/cm² above the band gap of 1.31 eV, of which a film 500 nm thick on a mirror, with no reflection at its front, absorbs 26.4 by direct transitions. With only the radiative loss of a perfect absorber with that gap, a film's efficiency would be 24.6%."]}, "run_times": {"this_property": ["HSE06 single point with band energies (14 atoms, 48 k-points, bands at 3 k-points): 40 s on 32 vCPUs (Intel Xeon).", "HSE06 single point (14 atoms, 48 k-points): 13 s on 32 vCPUs (Intel Xeon).", "r²SCAN+rVV10 single point with independent-particle optics (14 atoms, 96 k-points, 48-point k-mesh for the optics, 146 bands, k·p interpolation between the k-points): 1.7 min on 4 vCPUs (Intel Xeon).", "r²SCAN+rVV10 single point with independent-particle optics (14 atoms, 96 k-points, 1 k-point for the optics, 33 empty bands): 55 s on 4 vCPUs (Intel Xeon).", "Together these used 39 vCPU-minutes."]}}